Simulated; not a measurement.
{"formula": "BaO", "space_group": "Fm-3m", "property": "relaxed structure and ground state", "method": {"name": "PBE+D3", "program": "dft", "in_general": "The crystal is relaxed with density functional theory in a plane-wave PAW code, using PBE+D3, with spin. That is PBE, a GGA functional, with the D3(BJ) correction for dispersion forces. DFT starts from a learned potential's guess (PET-MAD or PET-OMat) where that lies near the starting structure, and from the starting structure too where the guess goes far. A few collinear magnetic orders are tried wherever a moment survives, and the relaxation keeps the starting symmetry unless such an order lowers it. All this is at 0 K, for perfectly ordered crystals, without zero-point energy, spin–orbit coupling or a Hubbard U."}, "structure": {"cell": {"a": 5.529}, "sites": [["Ba", "4a", 0, 0, 0], ["O", "4b", 0.5, 0.5, 0.5]], "relaxed_in": "PBE+D3", "starting_structure": "a measured one from the Crystallography Open Database", "before_relaxation": {"space_group": "Fm-3m", "cell": {"a": 5.523}, "sites": [["Ba", "4a", 0, 0, 0], ["O", "4b", 0.5, 0.5, 0.5]]}}, "values": {"volume_Å3_per_atom": 21.13, "density_g_per_cm3": 6.03, "formation_energy_eV_per_atom": -2.639, "band_gap_eV": 2.02, "least_direct_gap_eV": 2.02, "magnetic_order": "none"}, "measured": ["Measured at an unlisted temperature: a = 5.523 Å (Wyckoff, Crystal Structures, volume 1, 1963; COD 9008599). That cell is probably in the old kX units, and so may be 0.2% too short. The relaxed volume is 0.3% larger."], "notes_on_the_results": {"notes": ["Relaxed BaO: space group Fm-3m, 2 atoms in the primitive cell, 21.13 Å³ per atom, 6.03 g/cm³", "Neighbours: Ba has 6 O at 2.76 Å [BaO₆ octahedron]. O has 6 Ba at 2.76 Å. The shortest Ba–Ba distance is 3.91 Å.", "Formation energy: −2.639 eV per atom, from bcc Ba (space group Im-3m) and O₂ molecules.", "Magnetism: no moments survive from a start with parallel spins.", "Band gap (PBE+D3): 2.02 eV, direct, at X."]}, "run_times": {"this_calculation": ["The learned potential PET-MAD, first guess at the structure, which DFT may not use (2 atoms): 9 s on 4 vCPUs (AMD EPYC).", "PBE+D3 single point, 2 runs (2 atoms): 1 s (6×6×6 k-mesh, spin-polarised) and 1 s (1,024 k-points) on 4 vCPUs (Intel Xeon).", "PBE+D3 relaxation (2 atoms, 6×6×6 k-mesh, 4 steps): 2 s on 4 vCPUs (Intel Xeon).", "PBE+D3 single point with band energies, 3 runs (2 atoms, 6×6×6 k-mesh): from 1 s (bands at 68 k-points) to 1 s (bands at 6 k-points) on 4 vCPUs (Intel Xeon), summing to 3 s.", "s-dftd3, D3 dispersion energies at several volumes (2 atoms): 1 s on 4 vCPUs (AMD EPYC).", "Together these used 68 vCPU-seconds."]}}